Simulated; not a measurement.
{"formula": "Ba5Ca4", "space_group": "I4/mmm", "property": "orbital make-up of the electronic states", "method": {"name": "r²SCAN, with Löwdin's projections of the states", "program": "our DFT code", "known_error": "In our tests on 61 crystals, our DFT code and VASP agreed within 0.05 eV on a centre and 1 point on a share nine times in ten, but another choice of orbitals often changes a share by 10 to 60% of itself, and typically moves a centre by 0.1 eV, or by 0.3 for an early metal's d and 0.7 for a metal's p."}, "notes": ["Our DFT code projects the states on free atoms' orbitals, made orthogonal by Löwdin's method, and our own script averages over energy, so counts and shares are approximate.", "A shell's centre is the mean energy of the middle 80% of its filled states, over all its element's atoms, and its marks are the means around their 10% and 90% points. Its count includes its share of the bonds, so a formally empty shell has one too.", "Energies are from the Fermi level, and states are counted down to −17 eV. A shell may have gaps between its marks, so its centre is a mean and needn't be a level. Weight in a distant band can pull a mark far out, and the centre too.", "Densities of states are of both spins, and are converged to about 5%, except beside narrow peaks and in dips. Those at the Fermi level are averaged over about 0.1 eV, so beside a steep edge they take in its tail.", "The rest of the states lies in shells that aren't named, such as most elements' outer s, or in no orbital, as between the atoms. Most metals' empty p shells aren't projected on, so their neighbours' counts and shares take in part of that weight.", "The empty d shells of Ba and Ca are projected on for the shares, and not for the counts.", "The d shells of Ba and Ca are wide enough to take in part of the neighbours' states, so their weight at the Fermi level can be too high.", "These states are calculated without spin–orbit coupling, which would split Ba 5p."], "caution": "The crystal's structure or ground state is in some doubt; see the notes after the results.", "structure": {"cell": {"a": 13.184, "c": 5.769}, "sites": [["Ba", "2a", 0, 0, 0], ["Ba", "8h", 0.3312, 0.3312, 0], ["Ca", "8i", 0.3483, 0, 0]], "relaxed_in": "r²SCAN", "starting_structure": "a calculated one from the Alexandria database"}, "values": {"filled_shells": {"Ba 5p": {"electrons_per_atom": 6.0, "centre_eV": -14.64, "lower_mark_eV": -14.9, "upper_mark_eV": -14.5}}, "states_at_the_fermi_level_per_eV_per_atom": 1.1, "mean_states_per_eV_per_atom_in_ranges_from_the_fermi_level": {"−1.5 to 0 eV": 0.95, "−0.3 to 0 eV": 1.1, "0 to 0.3 eV": 1.29, "0 to 1.5 eV": 1.81}, "shares_at_the_fermi_level_percent": {"Ba 5d": 54, "Ca 3d": 22, "the rest": 23}, "states_at_the_fermi_level_per_eV_per_atom_of_its_element": {"Ba 5d": 1.07, "Ca 3d": 0.55}}, "ground_state": {"method": "r²SCAN", "program": "our DFT code", "energy_above_hull_meV_per_atom": 27, "magnetic_order": "antiferromagnetic"}, "notes_on_the_results": {"notes": ["Within 1.5 eV of the Fermi level the density of states, per eV and atom and averaged over about 0.1 eV, is highest (2.21) at +0.85 eV. Within 1.5 eV of the Fermi level it is lowest (0.59) at the lower end of that range.", "The remaining notes are on the crystal's structure and ground state.", "Another structure of this formula, one from Alexandria in space group I4/mmm too but with its atoms arranged differently, lies 7 meV per atom below the crystal.", "DFT often gives a metal weak moments that the real one lacks, so this one's may not be real.", "In its magnetic order, a distortion strains the crystal by up to 0.3% and shifts atoms by up to 0.01 Å, which is averaged out in the structure that is given."]}, "run_times": {"this_property": ["Our DFT code, r²SCAN single point with density of states, 2 runs (18 atoms, 4×4×4 k-mesh, 7×7×7 k-mesh for the density of states, spin-polarised): 11 to 12 min each on 16 vCPUs (AMD EPYC).", "Of these, the runs added for the analysis of the shells (methods run: r²SCAN) used 3.0 vCPU-hours.", "Of these, the runs added for the analysis of the Fermi level (methods run: r²SCAN) used 3.3 vCPU-hours.", "A calculation may also rest on runs that weren't added for it."]}}